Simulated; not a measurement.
{"material": "P4₂/n Zr₃Si(110) on Pnnm NiSb₂(010)", "family": "joints between two conductors", "design": {"substrate": "NiSb2", "film": "Zr3Si", "fit": 1}, "method": "One abrupt interface between two stoichiometric slabs in vacuum, at 0 K, with the film strained to the substrate. Indices are on the axes of each space group's standard setting. Each crystal was relaxed beforehand in r²SCAN+rVV10 in VASP. The learned potential PET-MAD ranked its faces and endings, and with D3 chose the arrangement, and but for magnetic metals and some other magnets set the film's thinning and inner displacements and each slab's far face, which DFT holds as they are. r²SCAN+rVV10 in our DFT code (PAW, 480 eV, dipole correction) relaxed up to 6 Å on each side of the interface, and the same atoms of each slab alone, for up to three pairs of endings. The values are those of the pair with the highest work of separation less the cost of its two cuts, which is the potential's less what the bare slabs gain in DFT.", "check_against_measurements": {"summary": "The works were compared with published values for 30 pairs. The 6 pairs of solid elements, whose values rest on estimated surface energies, were 0.27 J/m² off (root mean square), but the 24 of a metal on a carbide, nitride or boride, mostly measured as liquid drops and then raised by 28% (the median by which the solid metals' calculated surface energies exceed their liquids' measured surface tensions), were 1.3 J/m² too high on average, and their differences hardly beat predicting none (1.15 against 1.26 J/m²). The work functions of 41 faces, nearly all of elements, were 0.31 eV off, and 0.11 eV too low on average. Works between other compounds, and the distance, are unchecked. About a fifth of the library was added after this comparison: most of its magnets, ordered alloys and semimetals, every crystal of over 24 atoms, and those with Pr, Nd or a noble gas.", "properties": {"work of separation": {"bar": "missed, with an error in a change of 1.18 J/m², against a bar of 0.45 and 1.44 for predicting no change", "least_change_taken_as_resolved": "1.45 J/m²"}, "contact potential": {"bar": "missed, with an error in a change of 0.41 eV, against a bar of 0.30 and 0.82 for predicting no change", "least_change_taken_as_resolved": "0.45 eV"}}}, "warnings": ["Only those faces of Zr₃Si that have small cells were tried, so it may have one of lower energy.", "Nothing tests how far the two crystals would react in time, or whether this interface could be grown. Other faces, endings or oxygen contents can give very different values."], "caution": "Some of these results are doubtful; see the notes after them.", "substrate": {"formula": "NiSb2", "space_group": "Pnnm", "lattice_lengths_A": [5.172, 6.294, 3.848], "face": "(010)", "cells_in_the_ending": 1, "outer_planes_before_relaxing": "Sb, Ni at 0.9 Å, Sb at 1.8 Å", "on_the_relaxed_bare_face": "each element's outermost atom lies at a depth of 0.0 Å for Sb and 1.1 Å for Ni", "bare_work_function_eV": 4.71}, "film": {"formula": "Zr3Si", "space_group": "P4_2/n", "lattice_lengths_A": [11.0, 11.0, 5.432], "face": "(110)", "cells_in_the_ending": 1, "outer_planes_before_relaxing": "Zr₄, Zr₄ at 0.5 Å, Zr₂ at 1.8 Å, Si₂ at 2.3 Å", "on_the_relaxed_bare_face": "each element's outermost atom lies at a depth of 0.0 Å for Zr and 2.3 Å for Si", "note": "The lattice lengths are the unstrained crystal's, and the bare levels the strained film's.", "bare_work_function_eV": 3.76}, "fit": "1 cell of Zr₃Si(110) on 4 of NiSb₂(010), with [001] along [100], in 79.6 Å² and 112 atoms; the film is strained by −1.1% and −4.8% in the plane and +2.2% along its normal", "values": {"work_of_separation_J_per_m2": 2.86, "shortest_distance_across_A": 2.74, "contact_potential_eV": -0.96}, "standard_errors": {}, "definitions": {"work_of_separation_J_per_m2": "The energy to part the interface into two relaxed slabs, with the film still strained.", "shortest_distance_across_A": "The shortest distance between an atom of the substrate and one of the film.", "contact_potential_eV": "The film's work function less the substrate's, on the bare faces that join."}, "search": ["the learned potential PET-MAD, with D3's dispersion, relaxed 30 placings of 3 pairs of endings, and has a work of separation of 2.87 J/m² for this one", "NiSb₂ ends, before relaxing and in one cell of its face, in Sb, Ni at 0.9 Å, Sb at 1.8 Å", "Zr₃Si ends, before relaxing and in one cell of its face, in Zr₄, Zr₄ at 0.5 Å, Zr₂ at 1.8 Å, Si₂ at 2.3 Å"], "other_endings": ["in the same DFT with Zr₃Si ending in Zr₄, Zr₂Si₂ at 0.5 Å, Si₂ at 1.1 Å, Zr₂ at 1.6 Å, which ranks 0.46 J/m² behind: contact potential −1.40 eV and work of separation 2.48 J/m², with a bare work function of 3.32 eV for Zr₃Si and Si–Sb nearest across (its joined cell's furthest atom, of Sb, moved 0.94 Å)", "in the same DFT with Zr₃Si ending in Zr₂, Si₂ at 0.5 Å, Zr₂Si₂ at 1.1 Å, Zr₄ at 1.6 Å, which ranks 0.74 J/m² behind: contact potential −1.20 eV and work of separation 2.13 J/m², with a bare work function of 3.51 eV for Zr₃Si and Zr–Ni nearest across (its joined cell's furthest atom, of Sb, moved 0.83 Å)"], "bonding": "shortest distance across 2.74 Å (Zr–Sb, the film's atom first); contacts within 1.17 times their covalent radii and 0.7 Å of both atoms' shortest: Zr–Sb 25.1 per nm² at 2.74–3.57 Å, Zr–Ni 10.0 per nm² at 2.85–3.38 Å", "structure": {"cell_A": [[0.0, 5.172, 0.0], [-15.392, 0.0, 0.0], [0.0, 0.0, 40.32]], "symbols": "Sb Ni Sb Sb Ni Sb Sb Ni Sb Sb Ni Sb Sb Ni Sb Sb Ni Sb Sb Ni Sb Sb Ni Sb Sb Ni Sb Sb Ni Sb Sb Ni Sb Sb Ni Sb Sb Ni Sb Sb Ni Sb Sb Ni Sb Sb Ni Sb Zr Zr Si Si Zr Zr Si Si Zr Zr Zr Zr Zr Zr Zr Zr Si Si Zr Zr Si Si Zr Zr Zr Zr Zr Zr Zr Zr Zr Zr Zr Zr Si Si Zr Zr Si Si Zr Zr Zr Zr Zr Zr Zr Zr Si Si Zr Zr Si Si Zr Zr Zr Zr Zr Zr Zr Zr Zr Zr", "substrate_atoms": 48, "positions_from_the_learned_potential_A": [[-11.55, 3.72, 6.59], [-9.62, 2.54, 7.7], [-11.54, 0.97, 8.22], [-9.62, 3.74, 9.82], [-11.54, 0.01, 10.66], [-9.62, 1.45, 11.54], [-11.56, 3.99, 12.89], [-9.63, 2.54, 13.77], [-11.58, 1.06, 14.68], [-9.67, 3.73, 15.95], [-11.6, 5.01, 16.94], [-9.64, 1.33, 17.44], [-7.7, 3.72, 6.59], [-5.77, 2.54, 7.7], [-7.7, 0.97, 8.22], [-5.77, 3.74, 9.82], [-7.7, 0.01, 10.66], [-5.77, 1.45, 11.54], [-7.69, 4.04, 12.93], [-5.75, 2.65, 13.85], [-7.62, 1.15, 14.69], [-5.53, 4.01, 16.17], [-7.71, 5.07, 16.9], [-7.06, 3.19, 18.49], [-3.85, 3.72, 6.59], [-1.93, 2.54, 7.7], [-3.85, 0.97, 8.22], [-1.92, 3.74, 9.82], [-3.85, 0.01, 10.66], [-1.92, 1.45, 11.54], [-3.85, 4.09, 12.94], [-1.93, 2.6, 13.78], [-3.86, 1.21, 14.75], [-1.99, 3.91, 15.96], [-3.71, 0.27, 17.17], [-1.62, 1.68, 17.53], [-0.0, 3.72, 6.59], [-13.47, 2.54, 7.7], [-0.0, 0.97, 8.22], [-13.47, 3.74, 9.82], [-0.0, 0.01, 10.66], [-13.47, 1.45, 11.54], [-15.38, 4.0, 12.88], [-13.47, 2.55, 13.83], [-15.39, 1.11, 14.59], [-13.49, 3.61, 16.14], [-0.01, 5.09, 16.82], [-13.68, 1.16, 18.01], [-7.18, 3.31, 33.72], [-14.88, 0.81, 33.73], [-9.52, 2.02, 33.4], [-1.82, 2.1, 33.4], [-9.94, 4.62, 32.75], [-2.24, 4.68, 32.76], [-4.98, 4.58, 32.74], [-12.68, 4.71, 32.74], [-4.36, 2.04, 32.33], [-12.06, 2.08, 32.33], [-7.26, 0.78, 32.2], [-14.96, 3.34, 32.2], [-6.67, 3.39, 30.66], [-14.37, 0.74, 30.66], [-9.56, 2.21, 30.58], [-1.86, 1.92, 30.58], [-8.92, 4.84, 30.15], [-1.22, 4.46, 30.15], [-3.96, 4.79, 30.15], [-11.66, 4.52, 30.15], [-4.39, 2.24, 29.49], [-12.08, 1.89, 29.48], [-6.8, 0.92, 28.91], [-14.5, 3.21, 28.91], [-10.02, 0.81, 27.78], [-2.33, 3.32, 27.78], [-8.44, 3.51, 27.67], [-0.75, 0.62, 27.68], [-13.23, 0.63, 27.26], [-5.53, 3.51, 27.26], [-11.66, 3.33, 27.15], [-3.95, 0.82, 27.16], [-14.87, 3.2, 25.98], [-7.17, 0.92, 25.99], [-1.88, 1.89, 25.48], [-9.58, 2.24, 25.48], [-2.31, 4.52, 24.79], [-9.99, 4.79, 24.79], [-12.74, 4.48, 24.79], [-5.05, 4.82, 24.79], [-12.1, 1.94, 24.34], [-4.4, 2.18, 24.34], [-14.99, 0.74, 24.28], [-7.29, 3.38, 24.35], [-14.38, 3.39, 22.66], [-6.67, 0.71, 22.67], [-1.88, 2.13, 22.62], [-9.57, 1.97, 22.63], [-1.23, 4.77, 22.18], [-8.98, 4.5, 22.17], [-11.72, 4.83, 22.27], [-3.98, 4.46, 22.19], [-12.1, 2.33, 21.56], [-4.37, 1.84, 21.43], [-14.5, 0.91, 20.96], [-6.74, 3.24, 21.27], [-2.48, 0.55, 19.87], [-10.02, 3.44, 19.7], [-0.72, 3.36, 19.86], [-8.27, 0.76, 19.93], [-5.52, 0.53, 19.28], [-13.14, 3.67, 19.36], [-3.91, 3.14, 18.89], [-11.33, 0.85, 19.58]], "relaxed_positions_A": [[-11.55, 3.72, 6.59], [-9.62, 2.54, 7.7], [-11.54, 0.97, 8.22], [-9.62, 3.74, 9.82], [-11.54, 0.01, 10.66], [-9.62, 1.45, 11.54], [-11.56, 4.01, 12.91], [-9.63, 2.55, 13.77], [-11.6, 1.1, 14.67], [-9.67, 3.74, 15.96], [-11.62, 5.05, 16.95], [-9.63, 1.33, 17.47], [-7.7, 3.72, 6.59], [-5.77, 2.54, 7.7], [-7.7, 0.97, 8.22], [-5.77, 3.74, 9.82], [-7.7, 0.01, 10.66], [-5.77, 1.45, 11.54], [-7.69, 4.05, 12.94], [-5.74, 2.65, 13.85], [-7.63, 1.15, 14.69], [-5.55, 3.98, 16.19], [-7.71, 5.06, 16.92], [-7.07, 3.2, 18.54], [-3.85, 3.72, 6.59], [-1.93, 2.54, 7.7], [-3.85, 0.97, 8.22], [-1.92, 3.74, 9.82], [-3.85, 0.01, 10.66], [-1.92, 1.45, 11.54], [-3.84, 4.1, 12.94], [-1.93, 2.61, 13.79], [-3.86, 1.2, 14.75], [-1.98, 3.88, 15.99], [-3.72, 0.25, 17.16], [-1.66, 1.65, 17.58], [-0.0, 3.72, 6.59], [-13.47, 2.54, 7.7], [-0.0, 0.97, 8.22], [-13.47, 3.74, 9.82], [-0.0, 0.01, 10.66], [-13.47, 1.45, 11.54], [-15.39, 4.03, 12.9], [-13.48, 2.58, 13.81], [-15.38, 1.14, 14.6], [-13.49, 3.64, 16.14], [0.0, 5.11, 16.82], [-13.68, 1.16, 18.05], [-7.16, 3.32, 33.78], [-14.85, 0.82, 33.79], [-9.5, 2.02, 33.46], [-1.8, 2.11, 33.47], [-9.92, 4.62, 32.82], [-2.21, 4.68, 32.82], [-4.96, 4.59, 32.8], [-12.66, 4.72, 32.8], [-4.33, 2.05, 32.39], [-12.03, 2.09, 32.39], [-7.23, 0.79, 32.27], [-14.94, 3.34, 32.26], [-6.65, 3.4, 30.72], [-14.35, 0.75, 30.72], [-9.54, 2.22, 30.64], [-1.84, 1.93, 30.64], [-8.9, 4.85, 30.21], [-1.2, 4.46, 30.21], [-3.94, 4.79, 30.22], [-11.64, 4.52, 30.21], [-4.36, 2.25, 29.55], [-12.06, 1.9, 29.55], [-6.78, 0.93, 28.97], [-14.47, 3.21, 28.97], [-9.99, 0.81, 27.85], [-2.3, 3.33, 27.85], [-8.42, 3.52, 27.73], [-0.72, 0.63, 27.74], [-13.21, 0.63, 27.33], [-5.51, 3.52, 27.33], [-11.63, 3.33, 27.22], [-3.93, 0.82, 27.22], [-14.84, 3.21, 26.05], [-7.14, 0.93, 26.05], [-1.86, 1.89, 25.54], [-9.56, 2.24, 25.54], [-2.28, 4.53, 24.85], [-9.96, 4.79, 24.85], [-12.72, 4.49, 24.85], [-5.03, 4.83, 24.85], [-12.08, 1.95, 24.4], [-4.37, 2.19, 24.4], [-14.97, 0.73, 24.35], [-7.27, 3.4, 24.4], [-14.39, 3.38, 22.74], [-6.67, 0.72, 22.74], [-1.87, 2.17, 22.68], [-9.57, 1.97, 22.66], [-1.22, 4.81, 22.27], [-8.98, 4.5, 22.23], [-11.74, 4.81, 22.33], [-3.99, 4.49, 22.25], [-12.11, 2.31, 21.61], [-4.35, 1.86, 21.49], [-14.51, 0.9, 20.98], [-6.73, 3.22, 21.31], [-2.47, 0.5, 19.93], [-10.03, 3.43, 19.77], [-0.75, 3.36, 19.96], [-8.25, 0.71, 19.94], [-5.5, 0.54, 19.39], [-13.17, 3.67, 19.38], [-3.9, 3.14, 18.9], [-11.31, 0.83, 19.61]], "largest_force_eV_per_A": 0.023}, "notes_on_the_results": {"warnings": ["The joined cell has rearranged, moving an atom of Sb in NiSb₂ by 2.3 Å, and another search could end elsewhere."]}, "run_times": ["structure search with the learned potential PET-MAD and D3 (112 atoms): 277 s on 16 vCPUs (AMD EPYC).", "r²SCAN+rVV10 relaxation of a slab in our DFT code, 7 runs (48 to 112 atoms): 112 to 889 s each on 16 vCPUs (Intel Xeon).", "r²SCAN+rVV10 single point of a slab in our DFT code, 7 runs (48 to 112 atoms): 102 to 391 s each on 16 vCPUs (AMD EPYC, Intel Xeon)."]}